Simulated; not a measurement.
{"formula": "AgBr", "space_group": "Fm-3m", "property": "the elastic constants, and the bulk, shear and Young's moduli", "method": {"name": "small strains, starting from the crystal as relaxed in PBEsol", "program": "our DFT code", "run_in": "PBEsol", "as_run": ["Our DFT code strained the relaxed crystal, in PBEsol."], "in_general": "The cell is strained slightly along each independent direction, its atoms are relaxed, and the elastic constants are read from the stresses, in the ground state's own method and magnetic order. The moduli are Hill's means for a dense polycrystal at 0 K. They say how a perfect crystal gives at first, and nothing of when it yields or breaks. Our DFT code, VASP or ABINIT gives the forces and stresses, and our own scripts fit the constants to them. Outside our DFT code they also relax the atoms, and they correct VASP's stress for its cutoff."}, "notes": ["Our DFT code strained the relaxed crystal, in PBEsol."], "values": {"bulk_modulus_in_GPa": 52, "shear_modulus_in_GPa": 11, "Young's_modulus_in_GPa": 30}, "structure": {"cell": {"a": 5.675}, "sites": [["Ag", "4a", 0, 0, 0], ["Br", "4b", 0.5, 0.5, 0.5]], "relaxed_in": "PBEsol", "starting_structure": "a measured one from the Crystallography Open Database"}, "notes_on_the_results": {"notes": ["Elastic constants in GPa (atoms relaxed under strains of about 1%): C₁₁ = 77.8, C₁₂ = 39.6, C₄₄ = 6.9.", "A polycrystal, by Hill's mean: bulk modulus 52.3 GPa, shear modulus 10.5 GPa, Young's modulus 29.5 GPa, Poisson's ratio 0.41."]}, "run_times": {"this_calculation": ["Our DFT code, PBEsol relaxation in a fixed cell for the elastic constants, 2 runs (2 atoms, 10×10×10 k-mesh, 1 step): 2 to 3 s each on 4 vCPUs (Intel Xeon)."]}}